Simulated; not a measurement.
{"formula": "MgAl2Se4", "space_group": "R-3m", "property": "point defect", "of": {"defect": "Mg vacancy"}, "method": {"name": "r²SCAN+rVV10 supercell at one k-point, searched from several starting structures in PBEsol, corrected for its size, and set against HSE06's band edges", "program": "VASP 6.6.1, with our DFT code for the band edges and the permittivity, and pydefect 0.10.1 for the correction", "known_error": "This sort of defect wasn't checked systematically, but donors' levels deeper than 0.1 eV were 0.4 eV from measured ones on average, and anion vacancies' 0.6 eV, and localised holes were up to 0.8 eV too deep; formation energies were 0.5 eV off for Schottky and Frenkel pairs, nearly all in halides, and a like calculation of neutral oxygen vacancies was 0.8 eV off."}, "notes": ["Charges from +2 to −2 were calculated, in a supercell of 49 atoms whose images lie 10.3 Å apart. There, at one mean-value k-point, away from Γ, VASP relaxed 21 defect structures with PBEsol, and then, with r²SCAN+rVV10, the best at each charge that the defect held. A relaxation stops, often at its first step in the second functional, once it is predicted to gain under 4 meV more in the first or 8 meV in the second, and that gain is counted. One that runs out of steps may have up to 50 meV left. The size correction (after Kumagai and Oba) uses a static permittivity of 6.4 to 9.0 by axis.", "The remaining notes are on the crystal's structure and ground state.", "The gap in r²SCAN+rVV10 is typically 20 to 30% too narrow, by our tests."], "caution": "Some of these results are doubtful; see the notes after them.", "values": {"host_band_gap_eV": 2.08, "stable_charges": [1, 0, -1, -2], "further_charges_may_be_stable": true, "transition_levels": [{"charges": "+1/0", "above_valence_band_eV": 0.14, "below_conduction_band_eV": 1.94}, {"charges": "0/-1", "above_valence_band_eV": null, "below_conduction_band_eV": null}, {"charges": "-1/-2", "above_valence_band_eV": 1.24, "below_conduction_band_eV": 0.84, "kind": "hole localised at the defect"}], "formation_energy_with_fermi_level_at_valence_band_top_eV": {"+2": 2.14, "+1": 1.92, "0": 2.05, "-1": 2.51, "-2": 3.75}, "formation_energy_with_fermi_level_in_mid_gap_eV": 1.47, "growth_for_these_energies": {"favours_the_defect": "most", "chemical_potentials_from_elements_at_0_K_eV": {"Mg": -2.88}, "in_equilibrium_with": ["solid MgSe from the Materials Project", "solid MgSe₂ from the Materials Project"]}, "opposite_growth": {"chemical_potentials_from_elements_at_0_K_eV": {"Mg": -1.29}, "in_equilibrium_with": ["elemental Al", "solid Al₂Se₃ (structure by analogy)", "solid MgSe from the Materials Project"], "adds_to_formation_energy_eV": 1.59}, "unpaired_electrons": {"+1": 1, "0": null, "-1": 1, "-2": 0}}, "structure": {"cell": {"a": 3.875, "c": 38.693}, "sites": [["Mg", "3a", 0, 0, 0], ["Al", "6c", 0, 0, 0.2372], ["Se", "6c", 0, 0, 0.1234], ["Se", "6c", 0, 0, 0.2962]], "relaxed_in": "r²SCAN+rVV10", "starting_structure": "a calculated one from the Materials Project"}, "ground_state": {"method": "r²SCAN+rVV10", "program": "our DFT code", "energy_above_hull_meV_per_atom": 23, "magnetic_order": "none"}, "notes_on_the_results": {"notes": ["Aligned by the mean electrostatic potential, HSE06's valence-band top lies 0.32 eV below r²SCAN+rVV10's, and its conduction-band bottom 0.03 eV above r²SCAN+rVV10's, whose gap is 1.73 eV with the supercell's settings. Unless it is said below, a deep level stays put while those edges move, so its depth changes by that edge's shift.", "The level (0/−1) isn't settled, since if the localised hole comes out too deep, it comes out too near the valence band. The crossing (0/−2) doesn't depend on that, and lies 0.85 eV above the valence-band top. At the level (−1/−2) the hole is localised on a single Se (one with 1 Al and 2 Mg neighbours). Its energy is taken from the orbital that it empties, in the distorted cell with that orbital filled, since r²SCAN would spread it out, and moves with the valence-band top from r²SCAN to HSE06. In our tests holes that spread this far over their neighbours came out 0.2 to 0.3 eV too deep in a cell of the usual size.", "At a charge of −2, its 6 nearest Se (at first 2.66 Å away) move about 0.05 Å inwards. At a charge of 0, its 6 nearest Se (at first 2.66 Å away) move about 0.1 Å inwards. At a charge of +1, with one unpaired electron and 58% of the atoms' spin on two Se, its 6 nearest Se (at first 2.66 Å away) move by up to 0.4 Å inwards, and two Se have formed a bond of 2.44 Å. At a charge of −1 the defect has the localised hole. 43% of its orbital is on one Se, with 37% in all on four more Se nearby. The first Se's bond to Al, of 2.24 Å, lengthens by 0.06 Å, and its 2 bonds to Mg, of 2.62 Å, lengthen by 0.10 Å.", "At a charge of +2 it or the atoms near it can rearrange, but the best such structure that was found misses being stable by 0.23 eV where it comes nearest: one Se atom nearby moves 1.8 Å towards the site, and then has 2 Se at 2.40 Å and 1 Al at 2.64 Å.", "These energies put the crystal 3 meV per atom above its competing phases of other formulas, which is within the functional's error, so it is taken as level with them, which narrows the chemical potentials' range or fixes them.", "The following capture's numbers are only for information, and aren't settled, since the carrier is loosely trapped, and in GaN such a one's emission came out 0.8 eV too low. At a charge of −1 the defect can capture an electron from the conduction-band bottom, which frees 0.84 eV. The atoms then move, by 2.3 amu^½ Å in mass-weighted distance, and give 0.31 eV to phonons, so the emission peaks at 0.53 eV. Of that relaxation, 0.13 eV is the correction for the cell's size, mostly for the ions' polarisation beyond it. The motion and its forces are only those within the cell. By the forces that set off that motion, the phonons' mean energy is 39 meV, and so the Huang–Rhys factor is 7.9. That makes the band 0.26 eV wide at half its height in the cold, and 0.32 eV at 300 K. The two states' parabolas cross 0.23 eV up, which is the classical barrier to capture without light. Any error in HSE06's gap passes into these energies.", "At a charge of 0 or above, the vacancy's holes can bond the anions around it in many ways. So further starting structures brought those anions together, or moved one towards the empty site. The most promising new structures, if any, were also relaxed in r²SCAN+rVV10, and count where it finds them clearly lower. A still lower one isn't ruled out. The spin isn't settled, since with two unpaired electrons the charge of 0 lies only about 0.03 eV higher than with none.", "With the Fermi level at the valence-band top, Al on Mg's site and a distant vacancy of Al together cost 1.5 eV less, so there this vacancy may turn into such a pair.", "These numbers aren't settled, and are only for information. Counted from the valence-band top, the runs put the level (0/−1) at 0.46 eV.", "With the Fermi level less than 0.20 eV below the conduction-band bottom its energy is below zero, so it would form until it had pushed the Fermi level back.", "The level (+1/0) lies inside r²SCAN's own valence band, and would leave the gap if it moved with that edge to HSE06's. Each charge's spin was chosen at a k-point that splits degenerate levels, and in PBEsol unless another came close there, so a higher one may be the true one. Only the nearest neighbours are listed, so longer bonds may be left out.", "The remaining notes are on the crystal's structure and ground state.", "The crystal lies 23 meV per atom above another structure of this formula, one built by analogy with a form of ZnAl₂Se₄, in space group I-4."]}, "run_times": {"this_property": ["Our DFT code, r²SCAN single point, 2 runs (7 atoms): 10 s (256 k-points) and 11 s (64 k-points) on 4 vCPUs.", "Our DFT code, r²SCAN single point with band energies, 3 runs (7 atoms): from 6 s (128 k-points, bands at 4 k-points) to 9 s (64 k-points, bands at 59 k-points) on 4 vCPUs, summing to 23 s.", "Our DFT code, HSE06 single point with band energies (7 atoms, 64 k-points, bands at 2 k-points): 21 s on 16 vCPUs (AMD EPYC).", "Our DFT code, r²SCAN DFPT Γ-point phonons, permittivity and Born charges with their ground state (7 atoms, 98 k-points, 392-point k-mesh for the density and further k-points of its own for the field's response): 3.4 min on 4 vCPUs (Intel Xeon Platinum 8259CL).", "pydefect, finite-size charge corrections, 27 runs: 2 to 3 s each on 4 vCPUs (Intel Xeon), summing to 58 s.", "Its runs, timed or not, include those on the perfect crystal, and any on an element, but not those behind its hull of competing phases."]}}